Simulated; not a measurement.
{"formula": "KCoRhCl6", "space_group": "C2", "property": "orbital make-up of the electronic states", "method": {"name": "r²SCAN+U+rVV10 (U = 2.3 eV on Co), with Löwdin's projections of the states", "program": "our DFT code", "known_error": "In our tests on eleven compounds of Cr to Ni, VASP's U, which acts on other orbitals than our DFT code's, gave the d states 1 to 9 points more of the valence edge, in one made the lowest empty state another band's, and moved the d states' centre up by up to 0.4 eV and the anion's p down by up to 0.6 in the five where those were compared, while another choice of orbitals often changes a share by 10 to 60% of itself."}, "notes": ["Our DFT code projects the states on free atoms' orbitals, made orthogonal by Löwdin's method, and our own script averages over energy, so counts and shares are approximate.", "A shell's centre is the mean energy of the middle 80% of its filled states, over all its element's atoms, and its marks are the means around their 10% and 90% points. Its count includes its share of the bonds, so a formally empty shell has one too.", "Energies are from the valence-band top, and states are counted down to −12 eV, or −17 for K 3p and Cl 3p. A shell may have gaps between its marks, so its centre is a mean and needn't be a level. Weight in a distant band can pull a mark far out, and the centre too.", "The U lowers the filled states of the shell that it acts on and raises the empty ones, so these figures depend on its size.", "The shares of the highest filled and the lowest empty state are means over any states that are degenerate with them. Those within 0.3 eV can differ, since a flatter band nearby can outweigh that state.", "The rest of the states lies in shells that aren't named, such as most elements' outer s, or in no orbital, as between the atoms. Most metals' empty p shells aren't projected on, so their neighbours' counts and shares take in part of that weight.", "The remaining notes are on the crystal's structure and ground state.", "The crystal's structure is within 0.1 Å of space group P312.", "In our tests on five chlorides and bromides, the gap in r²SCAN with a U was up to 1.5 eV too narrow.", "r²SCAN+U+rVV10 can choose the wrong magnetic order, or give one to a crystal that really has none.", "With a U, an order of the d orbitals can distort a crystal far more than it really does."], "caution": "The crystal's structure or ground state is in some doubt; see the notes after the results.", "values": {"filled_shells": {"K 3p": {"electrons_per_atom": 6.0, "centre_eV": -12.22, "lower_mark_eV": -12.2, "upper_mark_eV": -12.2}, "Co 3d": {"electrons_per_atom": 7.2, "centre_eV": -3.31, "lower_mark_eV": -5.2, "upper_mark_eV": -1.0}, "Rh 4d": {"electrons_per_atom": 7.6, "centre_eV": -2.03, "lower_mark_eV": -4.6, "upper_mark_eV": -0.1}, "Cl 3p": {"electrons_per_atom": 5.5, "centre_eV": -2.67, "lower_mark_eV": -4.6, "upper_mark_eV": -0.8}}, "shares_within_0.3_eV_of_the_valence_band_top_percent": {"Rh 4d": 55, "Cl 3p": 41, "Co 3d": 2, "the rest": 1}, "shares_within_0.3_eV_of_the_conduction_band_bottom_percent": {"Rh 4d": 50, "Cl 3p": 41, "Co 3d": 2, "the rest": 6}, "shares_of_the_highest_filled_state_percent": {"Rh 4d": 50, "Cl 3p": 44, "Co 3d": 5, "the rest": 1}, "shares_of_the_lowest_empty_state_percent": {"Rh 4d": 52, "Cl 3p": 41, "the rest": 7}, "other_spins_edge_below_the_valence_band_top_eV": 0.04, "other_spins_edge_above_the_conduction_band_bottom_eV": 0.01, "top_and_bottom_have_opposite_spins": true}, "structure": {"cell": {"a": 6.164, "b": 10.738, "c": 6.897, "beta": 90.07}, "sites": [["K", "2a", 0, 0, 0], ["Co", "2b", 0, 0.667, 0.5], ["Rh", "2b", 0, 0.334, 0.5], ["Cl", "4c", 0.1338, 0.4946, 0.6971], ["Cl", "4c", 0.1714, 0.1844, 0.6962], ["Cl", "4c", 0.1885, 0.8225, 0.6946]], "relaxed_in": "r²SCAN+U+rVV10 (U = 2.3 eV on Co)", "starting_structure": "a calculated one from the Alexandria database"}, "ground_state": {"method": "r²SCAN+U+rVV10", "program": "our DFT code", "energy_above_hull_meV_per_atom": 25, "magnetic_order": "ferromagnetic", "kind_of_order_is_decided_in_this_method": false}, "notes_on_the_results": {"notes": ["The highest energy at which K 3p holds most of the states is −12.16 eV, and the next band begins 6.85 eV above that.", "The remaining notes are on the crystal's structure and ground state.", "The crystal's relaxation began in space group P312 with 9 atoms in the primitive cell, and didn't keep that symmetry.", "The magnetic order is undecided, since the lowest states are too close to rank with confidence.", "The electrons with a U may settle in several states, and this is the lowest that a search found in this cell."]}, "run_times": {"this_property": ["Our DFT code, r²SCAN+U+rVV10 single point with density of states (9 atoms, 100 k-points, 968-point k-mesh for the density of states, spin-polarised): 83 s on 16 vCPUs (Intel Xeon)."]}}